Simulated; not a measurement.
{"formula": "LuFeO3", "space_group": "Pnma", "property": "relaxed structure and ground state", "method": {"name": "r²SCAN", "program": "VASP 6.6.1", "in_general": "The crystal is relaxed with density functional theory in VASP, a plane-wave PAW code, using r²SCAN, a meta-GGA functional, with spin. DFT starts from a learned potential's guess (PET-MAD or PET-OMat) where that lies near the starting structure, and from the starting structure too where the guess goes far. A few collinear magnetic orders are tried wherever a moment survives, and the relaxation keeps the starting symmetry unless such an order lowers it. All this is at 0 K, for perfectly ordered crystals, without zero-point energy, spin–orbit coupling, a Hubbard U or long-range dispersion forces. VASP gives the energies, forces and stresses, and our own optimiser moves the atoms and the cell, with the stress corrected for the finite cutoff."}, "structure": {"cell": {"a": 5.564, "b": 7.556, "c": 5.195}, "sites": [["Lu", "4c", 0.074, 0.25, 0.4777], ["Fe", "4a", 0, 0, 0], ["O", "4c", 0.4549, 0.25, 0.6216], ["O", "8d", 0.1931, 0.5617, 0.6895]], "relaxed_in": "r²SCAN", "starting_structure": "a measured one from the Crystallography Open Database", "before_relaxation": {"space_group": "Pnma", "cell": {"a": 5.547, "b": 7.565, "c": 5.213}, "sites": [["Lu", "4c", 0.0715, 0.25, 0.48], ["Fe", "4a", 0, 0, 0], ["O", "4c", 0.4539, 0.25, 0.6199], ["O", "8d", 0.1929, 0.5621, 0.6893]]}}, "values": {"volume_Å3_per_atom": 10.92, "density_g_per_cm3": 8.48, "formation_energy_eV_per_atom": -2.774, "cohesive_energy_eV_per_atom": 6.25, "band_gap_eV": 1.68, "least_direct_gap_eV": 1.68, "magnetic_order": "antiferromagnetic", "net_spin_moment_μB_per_formula_unit": 0.0, "largest_atomic_spin_moment_μB": 3.8}, "measured": ["Measured at an unlisted temperature: a = 5.547 Å, b = 7.565 Å and c = 5.213 Å (Marezio et al., Acta Crystallographica B 26, 2008, 1970; COD 2107090). The relaxed volume is 0.2% smaller. In the measured cell, the relaxed fractional coordinates put every atom within 0.02 Å of its measured place."], "notes_on_the_results": {"notes": ["Relaxed LuFeO₃: space group Pnma, 20 atoms in the primitive cell, 10.92 Å³ per atom, 8.48 g/cm³", "Neighbours: Lu has 8 O at 2.18 to 2.68 Å [1 more O at 3.18 Å]. Fe has 6 O (2 at 1.99, 2 at 2.01 and 2 at 2.03 Å) [FeO₆ octahedron]. O1 has 2 Fe at 2.01 Å and 2 Lu at 2.18 and 2.25 Å. O2 has 2 Fe at 1.99 and 2.03 Å (143° apart) and 3 Lu (1 at 2.23, 1 at 2.44 and 1 at 2.68 Å). The shortest Lu–Fe distance is 3.03 Å, Lu–Lu 3.65 Å and Fe–Fe 3.78 Å.", "Formation energy: −2.774 eV per atom, from hcp Lu (space group P6_3/mmc, ferromagnetic in r²SCAN, unlike the real metal; the moments lower it by about 25 meV per atom), ferromagnetic bcc Fe (space group Im-3m) and O₂ molecules.", "Magnetism: antiferromagnetic, with no net moment. Spins are opposed in all of the Fe–Fe pairs at 3.78 Å and in all at 3.81 Å. The spins form alternating (110) layers, 2.2 Å apart. The pairs that O bridges at over 140° are Fe–O–Fe at 3.78 Å (140°) and 3.81 Å (143°), all opposed. The moments within atomic spheres, whose radii are about 0.4 of each atom's shortest bond and so grow with it, are Fe ±3.80 μB.", "This is the lowest state found from 18 collinear starts. On the structure relaxed from parallel spins, rougher runs with fewer k-points give the states these energies in meV per Fe, by the share of Fe–Fe pairs that are opposed: this order (all at 3.79 Å, all at 3.82 Å and none at 5.22 Å), −264; half at 3.79 Å, all at 3.82 Å and none at 5.22 Å, −231; none at 3.79 Å, all at 3.82 Å and none at 5.22 Å, −194; all at 3.79 Å, half at 3.82 Å and none at 5.22 Å, −186; parallel, 0. With each relaxed and with the full k-points, this state lies 272 meV per Fe below parallel spins. The list leaves out further states, from −184 up.", "Band gap (r²SCAN): 1.68 eV, direct, at the zone-boundary point k = (0, 0.5, 0.5). Here k is in the reciprocal axes of the conventional cell."]}, "run_times": {"this_calculation": ["VASP, r²SCAN single point, 11 runs (20 atoms, light settings): from 20 min (36 k-points) to 51 min (48 k-points, spin-polarised) on 4 vCPUs (AMD EPYC), summing to 6.6 h.", "VASP, r²SCAN single point, 17 runs (spin-polarised): from 14 min (40 atoms, 24 k-points, light settings) to 3.7 h (40 atoms, 50 k-points) on 16 vCPUs, summing to 14 h.", "The learned potential PET-OMat, finite-difference Hessian to precondition DFT's relaxation, 4 runs: from 9 s to 13 s (both of those: 20 atoms) on 4 vCPUs, summing to 43 s.", "VASP, r²SCAN relaxation, 2 runs (20 atoms, spin-polarised): 48 min (54 k-points, 5 steps) and 2.0 h (24 k-points, 6 steps) on 16 vCPUs.", "VASP, r²SCAN relaxation (20 atoms, 100 k-points, spin-polarised, 1 step): 35 min on 32 vCPUs (AMD EPYC).", "VASP, r²SCAN relaxation, unfinished (40 atoms, 12 k-points, spin-polarised): 6.0 h on 16 vCPUs (Intel Xeon).", "VASP, r²SCAN single point with band energies (20 atoms, 100 k-points, bands at 126 k-points, spin-polarised): 84 min on 16 vCPUs (AMD EPYC).", "Together these used 434 vCPU-hours."]}}